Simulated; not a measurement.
{"formula": "RbKGeTeSe2", "space_group": "C2/m", "property": "Bader charges", "method": {"name": "r²SCAN+rVV10, with Bader's analysis of the density", "program": "our DFT code", "known_error": "In our tests on over 100 crystals, our DFT code's and VASP's mean charges of an element differed by 0.01 e in the median, and by about 0.3 e at most, in perchlorates, where our DFT code's match a calculation with all the electrons."}, "notes": ["A Bader charge is not an oxidation state: in a salt it's usually smaller, and in an alloy it also counts how the atoms share the space.", "Our own script averages the atoms' charges, and gives any maximum of the density on a bond between two like atoms of a non-metal or metalloid to those atoms.", "The values leave out spin–orbit coupling.", "The remaining notes are on the crystal's structure and ground state.", "Without spin–orbit coupling, a narrow gap in r²SCAN+rVV10 of a compound of Sb, Te, Hg or Tl can be too wide as well as too narrow."], "values": {"mean_charges_e": {"Rb": 0.81, "K": 0.84, "Ge": 0.79, "Te": -0.55, "Se": -0.94}, "mean_basin_volumes_Å3": {"Rb": 29.5, "K": 24.6, "Ge": 17.9, "Te": 46.0, "Se": 45.9}}, "structure": {"cell": {"a": 13.63, "b": 7.382, "c": 9.716, "beta": 120.83}, "sites": [["Rb", "4i", 0.0931, 0, 0.3873], ["K", "4i", 0.3299, 0, 0.1836], ["Ge", "4i", 0.3713, 0, 0.8035], ["Te", "4g", 0, 0.2395, 0], ["Se", "4i", 0.1962, 0, 0.7866], ["Se", "4i", 0.3851, 0, 0.5762]], "relaxed_in": "r²SCAN+rVV10", "starting_structure": "a calculated one from the Open Quantum Materials Database"}, "ground_state": {"method": "r²SCAN+rVV10", "program": "our DFT code", "energy_above_hull_meV_per_atom": 45, "magnetic_order": "none"}, "run_times": {"this_property": ["Our DFT code, r²SCAN+rVV10 single point with Bader charges (12 atoms, 100 k-points): 20 s on 16 vCPUs (Intel Xeon)."]}}